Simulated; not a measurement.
{"formula": "CaTiO3", "space_group": "Pnma", "property": "point defect", "of": {"defect": "Li on Ca's site"}, "method": {"name": "HSE06 supercell at one k-point, with the atoms held where r²SCAN left them after a search in PBEsol, and corrected for its size", "program": "VASP 6.6.1, with our DFT code for the band gap and the permittivities, and pydefect 0.10.1 for the correction", "known_error": "Only two deep acceptors' levels were checked, which were 0.06 and 0.13 eV deeper than measured."}, "notes": ["Charges from +3 to −1 were calculated, in a supercell of 80 atoms whose images lie 10.7 Å apart. There, at one mean-value k-point, away from Γ, VASP relaxed 13 defect structures with PBEsol, and then, with r²SCAN, the best at each charge that the defect held. A relaxation stops, often at its first step in the second functional, once it is predicted to gain under 4 meV more in the first or 8 meV in the second, and that gain is counted. One that runs out of steps may have up to 50 meV left. The size correction (after Kumagai and Oba) uses a static permittivity taken as over 200. In our DFT code's perturbation theory with r²SCAN a polar vibration is imaginary, at 34i cm⁻¹, so the crystal has no static permittivity of its own, and that vibration is taken as real and very soft.", "This Li has no valence electron left to give once the defect's charge is −1, so at +1 the further holes are on the host's atoms, some of which may have formed a new bond. Only the nearest neighbours are listed, so longer bonds may be left out.", "In such a compound of Ti, HSE06's gap may be too wide as well as too narrow, and the levels' depths err with it.", "The remaining notes are on the crystal's structure and ground state.", "The gap in r²SCAN is typically 20 to 30% too narrow, by our tests."], "caution": "Some of these results are doubtful; see the notes after them.", "values": {"host_band_gap_eV": 3.92, "stable_charges": [2, 1, -1], "transition_levels": [{"charges": "+2/+1", "above_valence_band_eV": 0.84, "below_conduction_band_eV": 3.09}, {"charges": "+1/-1", "above_valence_band_eV": 0.95, "below_conduction_band_eV": 2.98}]}, "structure": {"cell": {"a": 5.451, "b": 7.624, "c": 5.362}, "sites": [["Ca", "4c", 0.042, 0.25, 0.4913], ["Ti", "4a", 0, 0, 0], ["O", "4c", 0.481, 0.25, 0.5768], ["O", "8d", 0.21, 0.5403, 0.7094]], "relaxed_in": "r²SCAN", "starting_structure": "a measured one from the Crystallography Open Database"}, "ground_state": {"method": "r²SCAN", "program": "our DFT code", "energy_above_hull_meV_per_atom": 0, "magnetic_order": "none"}, "notes_on_the_results": {"notes": ["By its imaginary polar vibration the perfect crystal would distort at 0 K, and these numbers are for the undistorted form.", "VASP then ran HSE06 on four of the defect's structures and on the perfect cell, with the atoms held. Those are the states that were stable in r²SCAN or might become so, and the hybrid hasn't tested any other charge. The valence-band top is the perfect cell's highest level, moved by r²SCAN's step from its k-point to the true top, and the gap of 3.9 eV is HSE06's by our DFT code.", "As the Fermi level rises through the gap, the defect's charge goes from +2 to +1, then −1. (+2/+1) lies 0.84 eV above the valence-band top and 3.09 eV below the conduction-band bottom. (+1/−1) lies 0.95 eV above the valence-band top and 2.98 eV below the conduction-band bottom. It takes more than one electron at once (negative U), and there the charge 0 lies 0.41 eV higher.", "Counting from the valence-band top, the study from r²SCAN's energies, in the same gap, has (+2/−1) at 0.81 eV.", "At a charge of −1, it has 4 O at 2.05 to 2.19 Å, where Ca had 8 O at 2.34 to 2.67 Å (of which 5 O are now 3.08 to 3.34 Å away), and lies 0.9 Å off the site. At a charge of +1, it has 6 O at 2.04 to 2.73 Å, where Ca had 8 O at 2.34 to 2.67 Å (of which 2 O are now 3.03 to 3.05 Å away), and lies 0.4 Å off the site, and one O atom has moved 1.2 Å off its site. At a charge of +2, with one unpaired electron and 80% of the atoms' spin on two O, it has 6 O at 2.04 to 2.85 Å, where Ca had 8 O at 2.34 to 2.67 Å (of which 2 O are now 2.83 to 3.04 Å away), and lies 0.5 Å off the site, and one O atom has moved 1.4 Å off its site.", "At a charge of +2, HSE06 leaves a force of 1.7 eV/Å, net of any in the perfect cell, on an atom, so that state might gain up to some tenths of an eV by relaxing."]}, "run_times": {"this_property": ["Our DFT code, r²SCAN single point (20 atoms, 36 k-points): 8 s on 4 vCPUs (AMD EPYC).", "Our DFT code, HSE06 single point with band energies (20 atoms, 54 k-points, bands at 3 k-points): 67 s on 16 vCPUs (AMD EPYC).", "Our DFT code, r²SCAN single point with band energies (20 atoms, 96 k-points, bands at 4 k-points): 17 s on 4 vCPUs (AMD EPYC).", "Our DFT code, r²SCAN DFPT Γ-point phonons, permittivity and Born charges with their ground state (20 atoms, 72 k-points, further k-points of its own for the field's response): 75 s on 16 vCPUs (AMD EPYC).", "Our DFT code, r²SCAN DFPT Γ-point phonons with their ground state (20 atoms, 280 k-points): 2.1 min on 16 vCPUs (AMD EPYC).", "pydefect, finite-size charge corrections, 27 runs: 2 to 3 s each on 4 vCPUs, summing to 60 s.", "Its runs, timed or not, include those on the perfect crystal, and the semilocal search for the defect's structures."]}}